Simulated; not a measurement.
{"formula": "Cu2NiSe2", "space_group": "Ibam", "property": "electric field gradients and quadrupole couplings", "method": {"name": "r²SCAN", "program": "our DFT code", "known_error": "In our tests on 74 crystals, none a known magnet or with a U, 83 quadrupole couplings lay typically 10% from the measured ones, but small ones can be far off, and in four salts with nearly degenerate d orbitals Fe's Mössbauer splittings were mostly 1.6 to 3 times too large."}, "notes": ["The gradients are for atoms at rest. Vzz is the tensor's principal value of largest size. A coupling is the size of eQVzz/h, for the isotope's tabulated quadrupole moment Q (Stone, IAEA, INDC(NDS)-0833, 2021).", "The gradient at Ni is less sure than the known error says. In our repeats of gradients over 0.3 × 10²¹ V/m² that passed our other checks, our DFT code's and VASP's sizes differed by over a quarter at 17 of 48 sites of Ni and 12 of 44 of Ir, against 4% of all others.", "The gradients are those of the magnetic state, whose order, uneven filling of the orbitals or slight distortion can give a site a gradient or an asymmetry that the structure's symmetry forbids. Where it makes a site's atoms differ, the largest is given. An NQR line leaves out the hyperfine field of that order, which would split it.", "The remaining notes are on the crystal's structure and ground state.", "r²SCAN can give a metal moments that are too large, or that the real one lacks, and can choose the wrong order."], "caution": "Some of these results are doubtful; see the notes after them.", "values": {"sites": {"Cu": {"Vzz_1e21_V_per_m2": -1.67, "asymmetry": 0.03, "Vzz_axis": "towards a neighbouring Se", "isotope": "63Cu", "quadrupole_coupling_size_MHz": 8.9, "highest_NQR_line_MHz": 4.45}, "Ni": {"Vzz_1e21_V_per_m2": 0.36, "asymmetry": 0.3, "isotope": "61Ni", "quadrupole_coupling_size_MHz": 1.43, "highest_NQR_line_MHz": 0.724}, "Se": {"Vzz_1e21_V_per_m2": -7.0, "asymmetry": 0.42}}}, "structure": {"cell": {"a": 5.833, "b": 10.22, "c": 5.148}, "sites": [["Cu", "8j", 0.1681, 0.3833, 0], ["Ni", "4a", 0, 0, 0.25], ["Se", "8j", 0.2518, 0.1382, 0]], "relaxed_in": "r²SCAN", "starting_structure": "a calculated one from the Alexandria database"}, "ground_state": {"method": "r²SCAN", "program": "our DFT code", "energy_above_hull_meV_per_atom": 86, "magnetic_order": "antiferromagnetic"}, "notes_on_the_results": {"notes": ["Among the atoms of Cu, Vzz lies along 2 different directions.", "By Löwdin's projections, Cu's d orbitals hold 9.75 electrons, and dxy + dx²−y² − (dxz + dyz)/2 − dz² is 0.00, with z along the axis of Vzz. These counts move charge from anions to cations, so they compare only between sites with like neighbours, and to about 0.03 electron. A positive imbalance makes Vzz more positive, but uneven p orbitals, which aren't counted, often outweigh it.", "At Ni and Se, a coarser mesh of k-points may change the gradient by up to a quarter, or by 0.04 × 10²¹ V/m² where it is small."]}, "run_times": {"this_property": ["Our DFT code, r²SCAN single point with electric field gradients, 2 runs (20 atoms, spin-polarised): 89 s (280 k-points) and 6.0 min (630 k-points) on 16 vCPUs.", "Our DFT code, r²SCAN single point (20 atoms, 300 k-points, spin-polarised): 2.3 min on 16 vCPUs (AMD EPYC).", "Together these used 2.6 vCPU-hours."]}}